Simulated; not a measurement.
{"formula": "Mg2GeSiN4", "space_group": "Pmn2_1", "property": "point defect", "of": {"defect": "N vacancy", "site": ["N", "2a", 0, 0.6393, 0.6487]}, "method": {"name": "r²SCAN supercell at one k-point, searched from several starting structures in PBEsol, corrected for its size, and set against HSE06's band edges", "program": "VASP 6.6.1, with our DFT code for the band edges and the permittivity, and pydefect 0.10.1 for the correction", "known_error": "Seven anion vacancies' levels were 0.6 eV from measured ones on average; formation energies were 0.5 eV off for Schottky and Frenkel pairs, nearly all in halides, and a like calculation of neutral oxygen vacancies was 0.8 eV off."}, "notes": ["Charges from +3 to −1 were calculated, in a supercell of 64 atoms whose images lie 9.8 Å apart. There, at one mean-value k-point, away from Γ, VASP relaxed twelve defect structures with PBEsol, and then, with r²SCAN, the best at each charge that the defect held. A relaxation stops, often at its first step in the second functional, once it is predicted to gain under 4 meV more in the first or 8 meV in the second, and that gain is counted. One that runs out of steps may have up to 50 meV left. The size correction (after Kumagai and Oba) uses a static permittivity of 7.2 to 9.1 by axis. Of three sites it is on the one that is lowest at a charge of +3, by 0.01 and 0.19 eV in PBEsol. Its other charges were started only there, and on another site its levels may differ.", "The remaining notes are on the crystal's structure and ground state.", "The gap in r²SCAN is typically 20 to 30% too narrow, by our tests."], "caution": "Some of these results are doubtful; see the notes after them.", "structure": {"cell": {"a": 6.137, "b": 5.701, "c": 5.083}, "sites": [["Mg", "4b", 0.2497, 0.1688, 0], ["Ge", "2a", 0, 0.3494, 0.4904], ["Si", "2a", 0, 0.657, 0.99], ["N", "2a", 0, 0.377, 0.1261], ["N", "2a", 0, 0.6393, 0.6487], ["N", "4b", 0.2395, 0.8121, 0.0858]], "relaxed_in": "r²SCAN", "starting_structure": "a calculated one from the Alexandria database"}, "values": {"host_band_gap_eV": 3.97, "stable_charges": [2, 1, 0, -1], "further_charges_may_be_stable": true, "transition_levels": [{"charges": "+2/+1", "above_valence_band_eV": 0.25, "below_conduction_band_eV": 3.72}, {"charges": "+1/0", "above_valence_band_eV": 2.87, "below_conduction_band_eV": 1.1}, {"charges": "0/-1", "above_valence_band_eV": 3.4, "below_conduction_band_eV": 0.57}], "formation_energy_with_fermi_level_at_valence_band_top_eV": {"+2": -0.09, "+1": 0.17, "0": 3.04, "-1": 6.44}, "formation_energy_with_fermi_level_in_mid_gap_eV": 2.15, "growth_for_these_energies": {"favours_the_defect": "most", "chemical_potentials_from_elements_at_0_K_eV": {"N": -1.05}, "in_equilibrium_with": ["the phases into which the crystal would decompose, in its place", "elemental Ge", "solid MgGeN₂ from the Materials Project", "solid Mg₃N₂ from the Materials Project"]}, "opposite_growth": {"chemical_potentials_from_elements_at_0_K_eV": {"N": -1.03}, "in_equilibrium_with": ["the phases into which the crystal would decompose, in its place", "N₂ gas at 1000 K and 1 bar"], "adds_to_formation_energy_eV": 0.02}, "unpaired_electrons": {"+2": 1, "+1": 0, "0": 1, "-1": 0}, "capture_of_a_carrier": {"charge_before": 0, "captures": "hole", "zero_phonon_line_eV": 2.87, "relaxation_energy_eV": 0.78, "mean_phonon_energy_meV": 64, "huang_rhys_factor": 12.1, "classical_barrier_to_nonradiative_capture_eV": 1.41, "emission_peak_if_radiative_eV": 2.09, "emission_width_at_300_K_eV": 0.57}}, "ground_state": {"method": "r²SCAN", "program": "our DFT code", "energy_above_hull_meV_per_atom": 55, "magnetic_order": "none"}, "notes_on_the_results": {"notes": ["Aligned by the mean electrostatic potential, HSE06's valence-band top lies 0.70 eV below r²SCAN's, and its conduction-band bottom 0.18 eV above r²SCAN's, whose gap is 3.09 eV with the supercell's settings. Unless it is said below, a deep level stays put while those edges move, so its depth changes by that edge's shift.", "At a charge of +2, with one unpaired electron and 66% of the atoms' spin on one Ge and three N, its nearest Si (at first 1.74 Å away) moves about 0.35 Å outwards, its nearest Ge (at first 1.84 Å away) moves about 0.1 Å outwards, and its 2 nearest Mg (at first 2.03 Å away) move about 0.1 Å outwards. At a charge of +1, its nearest Si (at first 1.74 Å away) moves about 0.1 Å outwards, its nearest Ge (at first 1.84 Å away) moves about 0.1 Å inwards, and its 2 nearest Mg (at first 2.03 Å away) move about 0.05 Å outwards. At a charge of 0, with one unpaired electron and 44% of the atoms' spin on one Ge and one Si, its nearest Si (at first 1.74 Å away) moves about 0.05 Å outwards, its nearest Ge (at first 1.84 Å away) moves about 0.05 Å inwards, and its 2 nearest Mg (at first 2.03 Å away) move about 0.05 Å inwards. At a charge of −1, its nearest Si (at first 1.74 Å away) moves by under 0.05 Å on average, its nearest Ge (at first 1.84 Å away) moves about 0.05 Å inwards, and its 2 nearest Mg (at first 2.03 Å away) move about 0.15 Å inwards.", "These energies put the crystal 55 meV per atom above its competing phases of other formulas, so it is taken as level with them, which narrows the chemical potentials' range or fixes them.", "At a charge of 0 the defect can capture a hole from the valence-band top, which frees 2.87 eV. The atoms then move, by 2.0 amu^½ Å in mass-weighted distance, and give 0.78 eV to phonons, so the emission peaks at 2.09 eV. Of that relaxation, 0.23 eV is the correction for the cell's size, mostly for the ions' polarisation beyond it. The motion and its forces are only those within the cell. By the forces that set off that motion, the phonons' mean energy is 64 meV, and so the Huang–Rhys factor is 12. That makes the band 0.53 eV wide at half its height in the cold, and 0.57 eV at 300 K. The two states' parabolas cross 1.4 eV up, which is the classical barrier to capture without light. Any error in HSE06's gap passes into these energies. Stiff modes rule the phonons' mean energy, so the Huang–Rhys factor is a lower bound. The hole is taken from its band's edge, though by this method it first traps itself in this crystal, by perhaps 0.25 eV, which would lower the zero-phonon line by as much. In our tests in GaN, this method's emission peaks were 0.15 to 0.9 eV too low.", "That near the valence-band top, and at so high a charge, (+2/+1) may not lie in the gap at all, given the error of the correction for the cell's size.", "A separate search, for the crystal's doping limits, found this defect lower, with a formation energy at the valence-band top of −0.28 eV at a charge of +3 and 6.01 eV at −1, though perhaps on another site. So a stable charge or a level may be missing or wrong here.", "N₂ is taken as no richer than at 1000 K and 1 bar, and all else is at 0 K. With the Fermi level less than 0.04 eV above the valence-band top its energy is below zero, so it would form until it had pushed the Fermi level back. No growth is in equilibrium with so unstable a crystal. Its own atoms' chemical potentials are on average 0.05 eV higher than those that are used, and one element's may be many times that, which would shift the formation energies, but not the levels.", "The level (+2/+1) lies inside r²SCAN's own valence band, and would leave the gap if it moved with that edge to HSE06's. By this method, the last hole at a charge of +2 is bound hardly more deeply, if at all, than one that traps itself in the perfect crystal, which gains perhaps 0.25 eV with its self-interaction avoided. So it may belong or pass to the host, and that charge may not be stable. HSE06 often makes so wide a gap too narrow, by a few tenths of an eV or, in the widest, by over 2 eV, so levels may lie further from one edge or both than is given, and one just inside the true gap may be missed. The edges' error also passes into the formation energies of charged states, and of those with a shallow or localised carrier."]}, "run_times": {"this_property": ["Our DFT code, r²SCAN single point (16 atoms, 54 k-points): 10 s on 4 vCPUs (Intel Xeon 6975P-C).", "Our DFT code, HSE06 single point (16 atoms, 36 k-points): 36 s on 16 vCPUs (Intel Xeon).", "Our DFT code, r²SCAN single point with band energies (16 atoms, 108 k-points, bands at 4 k-points): 10 s on 4 vCPUs (AMD EPYC 9R45).", "Our DFT code, r²SCAN DFPT Γ-point phonons, permittivity and Born charges with their ground state (16 atoms, 54 k-points, further k-points of its own for the field's response): 78 s on 4 vCPUs (AMD EPYC 9R45).", "pydefect, finite-size charge corrections, 14 runs: 2 to 3 s each on 4 vCPUs, summing to 30 s.", "Its runs, timed or not, include those on the perfect crystal, and any on an element, but not those behind its hull of competing phases."]}}